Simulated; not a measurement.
{"formula": "AuGaBrCl3", "space_group": "P1", "property": "band gap", "method": {"name": "HSE06, without phonons or spin–orbit coupling, but for the values that name the coupling", "program": "dft", "known_error": "In our tests on 31 oxides and halides of Zn, Cd, Ga, In, Ge, Sn or Sb, HSE06's gap was nearly always narrower than the measured one, by 0.55 eV on average."}, "notes": ["HSE06's band edges were sought on its k-mesh, at points where the ground state's bands lie at or near their edges, and where its own levels pointed to a narrower gap. So a place that symmetry doesn't fix is usually taken from those bands, and is only rough.", "The change that spin–orbit coupling makes to the gap is from HSE06 made self-consistent with it.", "Coordinates of k are in the reciprocal axes of the conventional cell."], "caution": "The crystal's structure or ground state is in some doubt; see the notes after the results.", "structure": {"cell": {"a": 5.142, "b": 6.087, "c": 6.602, "alpha": 114.64, "beta": 110.67, "gamma": 94.09}, "sites": [["Au", "1a", 0, 0, 0], ["Ga", "1a", 0.1434, 0.6527, 0.3009], ["Br", "1a", 0.725, 0.3084, 0.0101], ["Cl", "1a", 0.0245, 0.975, 0.5081], ["Cl", "1a", 0.2831, 0.7264, 0.0401], ["Cl", "1a", 0.4669, 0.538, 0.5163]], "relaxed_in": "r²SCAN+rVV10", "starting_structure": "a calculated one from the Open Quantum Materials Database"}, "values": {"band_gap_eV": 3.71, "gap_type": "indirect", "valence_top_at": "near k = (0.26, −0.27, 0.5)", "conduction_bottom_at": "Γ", "least_direct_gap_eV": 4.71, "least_direct_gap_at": "near k = (0.1, 0.12, −0.29)", "band_gap_with_spin_orbit_eV": 3.6, "least_direct_gap_with_spin_orbit_eV": 4.5}, "ground_state": {"method": "r²SCAN+rVV10", "program": "dft", "energy_above_hull_meV_per_atom": 61, "band_gap_eV": 2.8, "band_gap_with_spin_orbit_eV": 2.68, "magnetic_order": "none"}, "notes_on_the_results": {"notes": ["The remaining notes are on the crystal's structure and ground state.", "The crystal's relaxation moved far from the starting structure."]}, "run_times": {"this_property": ["HSE06 single point with band energies, 2 runs (6 atoms, bands at 3 k-points): 33 s (64 k-points) and 42 s (36 k-points) on 16 vCPUs (Intel Xeon).", "HSE06+SOC single point with band energies (6 atoms, 36 k-points, bands at 3 k-points): 1.8 min on 16 vCPUs (Intel Xeon).", "Together these used 49 vCPU-minutes."]}}